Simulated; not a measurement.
{"layers_of": "N(CH3)3", "formula": "C3H9N", "series": "Only the coverage changes.", "face": "RuAl(100)", "about": "Part of a network of reactions for the thermal atomic layer deposition of RuAl on itself. The slab was cut from the crystal at rev-vdW-DF2's lattice (a = 2.993 Å), and is 8.8 Å thick, with its lowest 57% of atoms held and Al outermost. In rev-vdW-DF2 it had the lowest surface energy of 8 endings of 5 low-index faces that aren't polar, each in its smallest cell, at chemical potentials midway between those of the film's equilibria with its two neighbouring solids. In rev-vdW-DF2's tests of this slab with Cl, CO and an adatom, a finer k-mesh than the energies' moved an energy of adsorption by up to 0.02 eV (0.9%), a wider cell (where the site was the same) by 0.02 eV (0.9%), and more held layers by 0.02 eV (1.2%), where the percentages are of those energies' mean size.", "method": "Plane-wave PAW DFT in our DFT code. rev-vdW-DF2 made the structures and vibrations, from starts that learned potentials proposed, and r²SCAN+rVV10, optB88-vdW and RPBE are single points on those structures. optB88-vdW is close kin to rev-vdW-DF2, so their agreement shows little. RPBE has no dispersion, so it binds large fragments too weakly, to the slab and to each other. A star marks what is adsorbed. Energies are electronic, with no zero-point energy unless they say so. PET-MAD ran with D3 dispersion. The slab is Al48Ru36, with its lowest 48 atoms held, in a cell of 1.07 nm² by 27.5 Å, with a dipole correction. Its k-mesh is 2×2 shifted for structures and 3×3 for energies, which are extrapolated from a Gaussian smearing of 0.2 eV. Each energy had a search for lower electronic states. rev-vdW-DF2's also tested for a magnet, and the other methods have spin only where it found one. Each layer is the lowest that was found with every copy whole and touching the slab, and with no atom of the slab over about 1.8 Å from its site. It has to repeat with the cell, so an order that doesn't fit is missed. Copies may not come within bonding distance, of about 1.25 single bonds, except by metal, Si or B atoms, or as bare P. Nothing here tests a layer against breaking up, or against a compound of the film.", "known_errors": ["Against 9 binding energies of H, O and small molecules on Ru, Rh and Ir, derived from measurements, the mean absolute error was 0.33 eV (29% of the mean size) in rev-vdW-DF2, 0.49 (43%) in r²SCAN+rVV10, 0.33 (29%) in optB88-vdW and 0.29 (25%) in RPBE. In rev-vdW-DF2, all of them were too strong. RPBE's error is mostly that of NH₃ and two alkanes, which it binds too weakly or not at all. In rev-vdW-DF2, 7 differences between them of over 0.2 eV (0.61 on average) were 25% off, and 100% had the right sign. So rev-vdW-DF2 missed our pass mark (0.2 eV and 25%, with differences under 50% off and 85% right in sign). Trends between faces are barely tested. No measured case had a halogen, a precursor or a large ligand, or was on Mo or a compound.", "Against the 7 densest layers seen in vacuum on Ru and Rh, the mean absolute error was 0.10 of a layer (17% of the mean size) in rev-vdW-DF2, 0.14 (23%) in r²SCAN+rVV10, 0.10 (17%) in optB88-vdW and 0.08 (14%) in RPBE. Ours end where one more molecule binds by under 30 kT, partly at assumed temperatures, and Cl's and Br's were 56% and 31% too dense in rev-vdW-DF2, though slow sticking may limit the measured ones. Against 2 measured falls of binding with coverage on Ru, the mean absolute error was 0.18 eV (41% of the mean size) in rev-vdW-DF2, 0.15 (34%) in r²SCAN+rVV10, 0.18 (40%) in optB88-vdW and 0.07 (16%) in RPBE. So rev-vdW-DF2 met our pass mark (20% in the layers, and 0.2 eV and 50% in the falls). No measured case was of a large ligand, or on Mo or a compound.", "For 42 random fragments and faces, a search twice as long from another seed differed by 0.010 eV a copy on average over 216 counts (4% of their mean change with coverage), and 0.24 at worst, where no atom of the slab had moved by over 0.8 Å. Where one had, it was 0.037 eV a copy on average over 69 counts (11% of their mean change with coverage), and 0.23 at worst.", "In 54 random cases with no spin in the narrower cells, VASP's r²SCAN+rVV10 gave the changes in a copy's mean energy with coverage within 0.011 eV of this program's on average (2.4% of their mean size), and 0.05 eV at worst."], "search": "At each count the learned potential PET-MAD began 80 to 96 relaxations, of ordered and random arrangements and of changes to the lowest. Another learned potential also ranked the lowest, with short anneals. DFT relaxed up to 4 of each count, and a lower one may exist.", "reaction": "N(CH3)3(g) → N(CH3)3*", "how_to_read": "A further copy's energy is the mean for those added since the row before. Structures have z from the clean slab's highest atom, and leave out H. Distances between copies leave out H.", "clean_face_in_rev-vdW-DF2": {"sides_Å": [[10.79, 0.0], [-4.15, 9.96]], "repeats_of_its_smallest_cell": 12, "work_function_eV": 3.36, "highest_atoms_Å": "Ru 2.91 7.06 -1.26; Ru 5.40 5.40 -1.26; Ru 7.89 3.74 -1.26; Ru -1.25 6.23 -1.26; Ru 1.25 4.57 -1.26; Ru 3.74 2.91 -1.26; Ru 6.23 1.25 -1.26; Ru 4.57 9.55 -1.26; Ru -0.42 2.08 -1.26; Ru 2.08 0.42 -1.26; Ru 0.42 8.72 -1.26; Ru 7.06 7.89 -1.26; Al 2.49 9.13 0.00; Al 4.98 7.47 0.00; Al 7.47 5.81 0.00; Al -1.66 8.30 0.00; Al 0.83 6.64 0.00; Al 3.32 4.98 0.00; Al 5.81 3.32 0.00; Al 8.30 1.66 0.00; Al -0.83 4.15 0.00; Al 1.66 2.49 0.00; Al 4.15 0.83 0.00; Al 0.00 0.00 0.00"}, "layers": [{"copies": 1, "per_nm²": 0.9, "each_further_copy_eV": {"rev-vdW-DF2": -0.99, "r²SCAN+rVV10": -1.07, "optB88-vdW": -1.05, "RPBE": -0.18, "range": "0.89 eV, 108% of their mean size (0.08 eV without RPBE)", "signs": "agree"}, "in_rev-vdW-DF2": {"copies_by_their_bonds": {"N to 1 Al": 1}, "bonds_to_the_slab_Å": {"N–Al": "2.26"}, "mean_bader_charge_e": -0.15, "work_function_eV": 2.51, "largest_move_of_a_slab_atom_Å": 0.18, "structure_Å": "C 7.67 10.91 2.96; N 6.63 9.99 2.44; C 6.90 8.64 2.98; C 5.32 10.44 2.95"}}, {"copies": 2, "per_nm²": 1.9, "each_further_copy_eV": {"rev-vdW-DF2": -0.89, "r²SCAN+rVV10": -0.95, "optB88-vdW": -0.98, "RPBE": 0.01, "range": "0.99 eV, 140% of their mean size (0.09 eV without RPBE)", "signs": "too near zero to tell"}, "mean_of_all_copies_eV": {"rev-vdW-DF2": -0.94, "r²SCAN+rVV10": -1.01, "optB88-vdW": -1.01, "RPBE": -0.08}, "in_rev-vdW-DF2": {"copies_by_their_bonds": {"N to 1 Al": 2}, "bonds_to_the_slab_Å": {"N–Al": "2.29 to 2.30"}, "to_the_nearest_other_copy_Å": "4.05", "mean_bader_charge_e": -0.18, "work_function_eV": 1.98, "largest_move_of_a_slab_atom_Å": 0.16, "structure_Å": "C 4.51 5.72 2.98; N 3.34 4.97 2.46; C 2.11 5.62 2.98; C 3.39 3.59 2.99; C -1.71 6.95 2.98; N -1.70 8.33 2.46; C -2.90 9.03 2.95; C -0.50 9.03 2.97"}}, {"copies": 3, "per_nm²": 2.8, "each_further_copy_eV": {"rev-vdW-DF2": -0.82, "r²SCAN+rVV10": -0.86, "optB88-vdW": -0.94, "RPBE": 0.18, "range": "1.12 eV, 160% of their mean size (0.12 eV without RPBE)", "signs": "differ, but only by RPBE's"}, "mean_of_all_copies_eV": {"rev-vdW-DF2": -0.9, "r²SCAN+rVV10": -0.96, "optB88-vdW": -0.99, "RPBE": 0.0}, "in_rev-vdW-DF2": {"copies_by_their_bonds": {"N to 1 Al": 3}, "bonds_to_the_slab_Å": {"N–Al": "2.34"}, "to_the_nearest_other_copy_Å": "4.06 to 4.07", "mean_bader_charge_e": -0.2, "work_function_eV": 1.77, "largest_move_of_a_slab_atom_Å": 0.15, "structure_Å": "C 4.49 4.23 2.99; N 3.32 4.98 2.48; C 3.39 6.36 2.99; C 2.09 4.34 2.99; C -1.59 9.68 3.00; N -1.66 8.30 2.48; C -0.50 7.54 2.99; C -2.89 7.66 2.99; C 8.38 3.04 2.99; N 8.30 1.66 2.48; C 9.46 0.90 2.99; C 7.07 1.03 2.99"}}], "denser_layers": "With 4 copies DFT's relaxations left no such layer: a copy rose out of contact with the slab (7 starts). So the last row is where the search ended, and a real layer may saturate before or after it.", "whether_the_methods_agree_on_further_copies": {"margin_eV": 0.05, "on_each_member's_sign": {"agree": 1, "disagree": 1, "too_close_to_tell": 1}, "on_each_pair's_order": {"agree": 2, "disagree": 0, "too_close_to_tell": 1}}, "run_times": ["a search for a fragment's layers with the learned potential PET-MAD (162 atoms): 2,100 s on 16 vCPUs (AMD EPYC).", "anneals by molecular dynamics, and relaxations with a learned potential, and not DFT, 4 runs (97 to 136 atoms): 28 to 88 s each on one shared H100.", "relaxations with a learned potential, and not DFT, 4 runs (97 to 136 atoms): 1 to 2 s each on one shared H100.", "rev-vdW-DF2 relaxation of a slab in our DFT code, 19 runs (84 to 136 atoms): 28 to 355 s each on 16 vCPUs (AMD EPYC).", "rev-vdW-DF2 single point on a slab in our DFT code, with a search for lower electronic states, 5 runs (84 to 123 atoms): 16 to 402 s each on 16 vCPUs (AMD EPYC).", "r²SCAN+rVV10 single point on a slab in our DFT code, with a search for lower electronic states, 4 runs (84 to 123 atoms): 105 to 201 s each on 16 vCPUs (AMD EPYC).", "optB88-vdW single point on a slab in our DFT code, with a search for lower electronic states, 4 runs (84 to 123 atoms): 30 to 76 s each on 16 vCPUs (AMD EPYC).", "RPBE single point on a slab in our DFT code, with a search for lower electronic states, 4 runs (84 to 123 atoms): 25 to 50 s each on 16 vCPUs (AMD EPYC)."]}